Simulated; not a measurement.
{"formula": "CaCuIn2", "space_group": "Cmcm", "property": "Seebeck coefficient against doping and temperature", "of": {"carriers": "electrons"}, "method": {"name": "Boltzmann equation at a constant relaxation time, on r²SCAN's bands with spin–orbit coupling", "program": "The DFT code and BoltzTraP2 26.3.1", "known_error": "In our tests on six undoped semimetals at 300 K, it had the wrong sign in four, and missed the measured coefficients by 9 to 177 μV/K. In later tests with the DFT code on ScAs and WSi₂, whose bands overlap by over 1 eV, it had the right signs, and missed their small coefficients by up to 7 μV/K. Our only test on a doped crystal whose bands overlap by over 0.1 eV in r²SCAN was Cu₃SbSe₄, which is really a semiconductor, and there it missed measured coefficients by up to 340 μV/K."}, "notes": ["Each mass is that of one parabolic band with as many electrons and the same conductivity or Seebeck coefficient. Those are of the electrons alone, and count the undoped crystal's own among them. The Seebeck mass is null where no such band was found.", "The values without an axis are for grains of all orientations side by side.", "While one sign of carrier conducts, the coefficient depends on how the relaxation time changes with energy, and not on its length. The second set of values has scattering in proportion to the density of states, which in doped crystals missed measurements by more, nearly always falling short, and sometimes had the wrong sign. Among undoped semimetals it had the measured sign in CoSi, NbP, NbAs, TaAs and ScAs, but on r²SCAN's bands not in Fe₂VAl.", "Doping only moves the Fermi level in the static crystal's bands, which is crude at 10²¹ per cm³. Phonon drag and polarons are left out, and whether the crystal can be so doped or so heated isn't calculated."], "caution": "Some of these results are doubtful; see the notes after them.", "values": {"seebeck_coefficient_microvolt_per_K": null}, "structure": {"cell": {"a": 4.432, "b": 10.74, "c": 7.431}, "sites": [["Ca", "4c", 0, 0.067, 0.25], ["Cu", "4c", 0, 0.7846, 0.25], ["In", "8f", 0, 0.3557, 0.0516]], "relaxed_in": "r²SCAN", "starting_structure": "a measured one from the Crystallography Open Database"}, "ground_state": {"method": "r²SCAN", "program": "dft", "energy_above_hull_meV_per_atom": 39, "magnetic_order": "none"}, "notes_on_the_results": {"notes": ["The interpolation misses further points by about 22 meV and puts a band edge 57 meV beyond every calculated level, which is more than our check allows. So the figures are only a guide, and aren't counted as this crystal's values.", "The undoped crystal's own electrons and holes change the coefficient by 10 μV/K or more up to 10²¹ per cm³ at 300 K, up to 10²¹ at 600 K and up to 10²¹ at 900 K, and the second set's often at heavier doping and lower temperature too. Those values, of which some even have their sign reversed, hang on the overlap, and on giving electrons and holes the same relaxation time. r²SCAN can close a real gap.", "The bands have an overlap of 2.20 eV, against an overlap of 2.32 eV without spin–orbit coupling. A narrow gap or an overlap can change much with the method, and these results with it.", "Within 0.3 eV of their bottom, the conduction bands have minima at a point near k = (0.33, 0, 0) (2 valleys), at a point near k = (0.4, 0.33, 0.5) (4 valleys, 0.11 eV higher) and at the zone-boundary point k = (0.5, 0.5, 0.5) (2 valleys, 0.15 eV higher). Here k is in the reciprocal axes of the conventional cell. Valleys with a barrier of under 15 meV between them count as one.", "BoltzTraP2 interpolated the bands from 812 k-points that symmetry leaves distinct, and misses further points in and around the overlap by about 22 meV.", "If the real crystal has a gap, even HSE06 may leave it too narrow or closed, since the structure was relaxed without one, which can move the bonds that set it.", "The undoped values hang on the overlap, and the coefficient above all on the assumption that electrons and holes have the same relaxation time. At 300 and 600 K the two sets disagree even in its sign, so the bands alone don't settle it.", "The highest power factor is sought among the dopings of 10¹⁷ to 10²¹ per cm³ that give the coefficient the carriers' own sign, and leave the Fermi level within 0.5 eV of the overlap. At 600 and 900 K it is still rising at one of those limits. At 300, 600 and 900 K its coefficient is under 100 μV/K in size, so the carriers' own conduction of heat would leave a poor thermoelectric."]}, "run_times": {"this_property": ["r²SCAN+SOC single point with band energies, 4 runs (8 atoms, 288 k-points): from 23 s (bands at 52 k-points) to 88 s (bands at 257 k-points) on 16 vCPUs (AMD EPYC), summing to 3.8 min.", "BoltzTraP2, band interpolation and Boltzmann transport (8 atoms, 11 bands, 812 irreducible k-points): 32 s on 4 vCPUs (AMD EPYC).", "BoltzTraP2, band interpolation and search for valleys (8 atoms, 11 bands, 812 irreducible k-points): 24 s on 4 vCPUs (AMD EPYC).", "Together these used 65 vCPU-minutes."]}}